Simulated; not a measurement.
{"formula": "Rb2Mg3F8", "space_group": "C2/m", "property": "relaxed structure and formation energy", "method": {"name": "r²SCAN", "program": "dft", "known_error": "On oxides and halides in our tests, it missed measured formation enthalpies by 0.07 eV per atom and volumes by 1% on average. Its competing phases and elements may have used any of our builds. Put on one zero, their energies agreed within 0.13 meV per atom in nine of ten, but about one magnetic run in fifty ended in another state."}, "notes": ["A learned potential took the relaxation's first steps, and DFT finished it. No distortion of lower symmetry was looked for, except any that an order of spins or orbitals brings, so the crystal may be unstable against one.", "The hull is built from a list of measured and predicted phases of these elements, in the same method. Most of those were relaxed by a learned potential and then loosely by DFT, which in a few left the potential's cell as it was.", "A label such as Mg1 counts that element's sites, in the structure's order.", "The formation energy is relative to bcc Rb, hcp Mg and F₂ molecules.", "Our list of phases has no other structure of this formula, so none was compared.", "The gap of a halide in r²SCAN is typically 25 to 35% too narrow, by our tests."], "values": {"formation_energy_eV_per_atom": -3.545, "energy_above_hull_meV_per_atom": 64, "cohesive_energy_eV_per_atom": 4.6, "band_gap_eV": 7.02, "gap_is_direct": false, "least_direct_gap_eV": 7.13, "density_g_per_cm3": 3.22, "volume_Å3_per_atom": 15.69, "magnetic_order": "none", "dimensions_of_bonding": 3, "is_polar": false, "nearest_neighbours_Å": {"Mg–F": 1.97, "Rb–F": 2.68}, "neighbours": {"Rb": "6 F (3 at 2.68, 1 at 2.79 and 2 at 2.91 Å) [distorted RbF₆ trigonal prism; 1 more F at 3.55 Å]", "Mg1": "6 F (4 at 1.97 and 2 at 2.04 Å) [MgF₆ octahedron, angles 80 to 100°]", "Mg2": "6 F (2 at 1.97, 2 at 1.98 and 2 at 2.11 Å) [MgF₆ octahedron, angles 78 to 101°]", "F1": "3 Mg (1 at 2.04 and 2 at 2.11 Å) and 1 Rb at 2.79 Å", "F2": "2 Mg at 1.98 Å (99° apart) and 1 Rb at 2.68 Å", "F3": "2 Mg at 1.97 Å (104° apart) and 2 Rb at 2.68 and 2.91 Å"}, "shortest_distances_of_other_pairs_Å": {"Mg–Mg": 3.0, "Rb–Rb": 3.76, "Rb–Mg": 3.8}, "lowest_mixture_of_other_formulas": [{"formula": "RbMgF3", "space_group": "Pm-3m", "share_of_atoms": 0.769, "formation_energy_eV_per_atom": -3.541, "structure_is_from": "the Materials Project"}, {"formula": "MgF2", "space_group": "P4_2/mnm", "share_of_atoms": 0.231, "formation_energy_eV_per_atom": -3.835, "structure_is_from": "the Materials Project"}], "energy_above_that_mixture_meV_per_atom": 64}, "structure": {"cell": {"a": 13.038, "b": 6.233, "c": 5.293, "beta": 108.43}, "sites": [["Rb", "4i", 0.2738, 0, 0.8274], ["Mg", "2a", 0, 0, 0], ["Mg", "4h", 0, 0.259, 0.5], ["F", "4i", 0.0831, 0, 0.3972], ["F", "4i", 0.4053, 0, 0.5266], ["F", "8j", 0.0834, 0.2167, 0.8777]], "relaxed_in": "r²SCAN", "before_relaxation": {"source": "a calculated one from the Alexandria database", "space_group": "C2/m", "cell": {"a": 13.21, "b": 6.32, "c": 5.397, "beta": 108.79}, "sites": [["Rb", "4i", 0.2755, 0, 0.8228], ["Mg", "2a", 0, 0, 0], ["Mg", "4h", 0, 0.2604, 0.5], ["F", "4i", 0.0831, 0, 0.3968], ["F", "4i", 0.4047, 0, 0.525], ["F", "8j", 0.0838, 0.2159, 0.8778]]}}, "notes_on_the_results": {"notes": ["Through its 6 F, each Mg shares edges with 4 Mg. That count leaves out Rb.", "The relaxed crystal is itself among the listed phases, one from Alexandria.", "No moments survive from a start with parallel spins.", "The band gap is indirect, from a point near k = (0, 0.53, 0) to Γ. The least direct gap lies at Γ. Here k is in the reciprocal axes of the conventional cell."]}, "run_times": {"relaxation_and_ground_state": ["The learned potential PET-MAD, first guess at the structure, which DFT may not use (13 atoms): 9 s on 4 vCPUs (Intel Xeon).", "r²SCAN single point, 2 runs (13 atoms): 13 s (192 k-points) and 15 s (48 k-points, spin-polarised) on 4 vCPUs (Intel Xeon).", "r²SCAN relaxation (13 atoms, 48 k-points, 5 steps): 11 s on 4 vCPUs (Intel Xeon).", "r²SCAN single point with band energies (13 atoms, 48 k-points, bands at 109 k-points): 4 s on 16 vCPUs (AMD EPYC).", "r²SCAN single point with band energies (13 atoms, 48 k-points, bands at 29 k-points): 10 s on 4 vCPUs (Intel Xeon).", "Together these used 4.9 vCPU-minutes."]}}